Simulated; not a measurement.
{"material": "amorphous SiO₂/largely crystalline HfO₂ with an oxide layer of Ga, at 10.9×10¹⁴ cations/cm²", "family": "thinner and thicker dipole layers between amorphous silica and largely crystalline hafnia", "design": {"dopant": "Ga", "codopant": null, "share": 50, "cations": 12}, "added_cations_1e14_per_cm2": {"Ga": 10.88}, "method": "Learned potentials made this structure. NEP89 quenched the two films, and PET-MAD relaxed them, and then, with every mass set to 25 u, melted the middle of the stack at 5000 K, held it at 3200 K for 4.5 ps, cooled it to 1400 K in 9 ps and then to 100 K, and relaxed it. r²SCAN at 500 eV (PAW, Γ point, dipole correction) then relaxed it for up to 12 steps, towards 0.12 eV/Å. Atoms tagged 0 stayed where the potentials put them, and those tagged 2 moved as one body. The undoped stacks' and crystalline oxides' values were calculated beforehand in the DFT code, with the same PAW files. A threshold shift is the vacuum step of a blank, which is the same stack with a layer of HfO₂, less this stack's. The blank's layer has as many cations as this one. What HSE06 adds to the blank is taken from a blank with eight. No cell was tested for whether bonds still join the silica to the hafnia.", "check_against_measurements": "At this dose the method failed its check. With La, Al and Y, mean shifts from the blank were 0.37 V off, where predicting no shift gives 0.29, though the three came out in the measured order. From the stack with no layer, which wasn't the check's zero, they were 0.20 V off. The measured values were interpolated or scaled from other doses, and the other elements and quantities are unchecked at this one. No measured shift was compared for Ga.", "limits": "There is no silicon channel, gate metal or fixed charge, and the layer was put at the interface by hand. The potentials have no explicit long-range electrostatics. PET-MAD's energies favour large dipoles more than r²SCAN's do, so it probably exaggerates differences between layers. The slab's free faces can set its gap. The melt's height is fixed by an assumed volume for each oxide, which the added thickness mostly repeats.", "note": "This is one small glass. Its step scatters from glass to glass by 0.6 to 1.2 V, depending on the layer, so only the mean of many is a prediction. A state's shares are as the DFT code divides it among the atoms, and another division would give other shares.", "zero_of_the_shifts": "The blank only adds HfO₂ to HfO₂, which should shift nothing, yet its vacuum step lies 0.41 ± 0.05 V from that of the stack with no layer, for an unknown cause. So the zero of these shifts is unsure by about that much, and those from the blank were mostly more negative than the measured ones.", "threshold_shift_of_all_cells_V": {"mean": 0.132, "standard_error": 0.076, "cells": 128, "mean_from_the_stack_with_no_layer": 0.542}, "r2SCAN": {"vacuum_step_hafnia_less_silica_eV": -1.496, "slab_gap_eV": 3.245, "highest_filled_state_shares": {"O": 0.95, "Si": 0.01, "Hf": 0.0, "Ga": 0.04}, "lowest_empty_state_shares": {"O": 0.59, "Si": 0.04, "Hf": 0.06, "Ga": 0.31}, "threshold_shift_V": -0.336, "largest_force_left_eV_per_angstrom": 0.084, "dopants": {"Ga": {"effective_coordination_number": 3.95, "oxygen_bond_angstrom": 1.852, "share_of_its_oxygens_on_Si": 0.4, "share_of_its_oxygens_on_Hf": 0.47}}, "Si_O_Si_bridges": 40, "oxygens_on_one_Si": 16, "O_O_bonds": 0}, "structure_from_the_learned_potentials": {"cell_angstrom": [10.5, 10.5, 30.0], "elements": "O Si O Si O O O Si Si Si Si O O O O O O O Si O O O O O O O O Si Si O O O Si Si Si Si O O O O O Si O Si Si O O Si O O O Si Si Si O O Si O O O O O O O O O O Si Si O O Si O O O Hf Hf O O O O Hf Hf O O Hf O O O Hf Hf O Hf O O O O O O Hf Hf Hf O Hf Hf O O O O O O O O O Hf Hf Hf O O O O Hf Hf O O O Hf O O Hf O Hf Hf O Hf O O O O Hf O O O O O Ga O Ga Ga O Ga O O O O O Ga O O Ga O Ga O O Ga O Ga O Ga Ga Ga O O O", "tags": "000111001000100001110011001000101100001100001110000111111100111110111110122111221122221221111121112222111211111111122221222222111121212122122222111111111111111111111111111111", "positions_angstrom": [[5.39, 8.342, 5.952], [2.246, 3.444, 6.036], [2.34, 6.485, 8.02], [1.948, 8.57, 11.907], [9.183, 5.21, 10.873], [6.039, 8.7, 12.894], [1.194, 2.421, 5.318], [0.856, 8.887, 6.534], [7.914, 4.507, 10.164], [4.861, 2.137, 6.65], [2.404, 6.354, 6.391], [0.125, 1.775, 7.643], [7.217, 10.118, 14.825], [1.341, 10.381, 6.097], [5.27, 7.155, 8.268], [6.27, 3.005, 6.662], [5.158, 4.375, 8.511], [3.169, 3.599, 10.096], [0.507, 0.649, 10.814], [3.434, 8.519, 12.549], [3.773, 2.955, 5.743], [7.704, 4.504, 8.546], [4.624, 9.238, 15.046], [8.161, 5.462, 15.557], [3.962, 6.274, 6.022], [1.108, 8.76, 8.132], [2.212, 7.862, 10.443], [6.443, 4.4, 7.515], [5.823, 9.786, 6.566], [7.312, 9.922, 5.977], [7.218, 0.437, 10.336], [1.628, 7.661, 5.796], [7.975, 7.091, 15.752], [6.868, 1.875, 10.966], [0.986, 2.712, 8.623], [5.941, 8.342, 9.123], [6.418, 5.698, 6.523], [5.719, 9.681, 8.194], [0.049, 1.79, 11.827], [0.947, 7.888, 12.99], [4.353, 1.982, 8.202], [0.433, 1.247, 6.14], [5.031, 0.62, 6.092], [8.786, 10.09, 6.529], [8.2, 1.897, 16.791], [5.092, 8.561, 10.483], [4.571, 0.288, 12.044], [1.553, 7.498, 9.033], [9.752, 8.802, 6.266], [9.444, 0.815, 5.678], [1.853, 4.984, 5.701], [2.833, 4.263, 11.546], [0.18, 5.153, 10.295], [4.774, 9.185, 11.938], [1.542, 10.082, 11.479], [3.838, 5.496, 11.871], [6.096, 8.953, 14.484], [5.472, 2.576, 10.497], [0.121, 3.906, 9.271], [8.699, 10.322, 8.145], [7.542, 8.47, 9.556], [6.684, 5.37, 10.778], [8.882, 7.955, 14.693], [0.311, 6.553, 9.509], [1.356, 1.517, 9.696], [2.088, 3.343, 7.635], [1.328, 4.856, 11.43], [8.318, 9.942, 9.643], [4.506, 3.128, 9.317], [8.002, 2.942, 10.56], [6.768, 1.854, 12.571], [5.295, 6.881, 6.666], [6.426, 7.389, 20.848], [7.804, 0.544, 24.678], [7.475, 9.294, 22.864], [5.059, 6.002, 20.507], [5.694, 0.412, 18.837], [1.034, 7.448, 20.964], [10.244, 0.548, 24.627], [4.947, 9.3, 22.668], [1.97, 0.766, 13.94], [4.295, 4.712, 17.672], [1.113, 4.043, 23.153], [2.553, 4.042, 24.68], [4.994, 7.548, 24.626], [8.949, 5.794, 24.253], [0.226, 3.369, 14.273], [7.803, 4.043, 24.682], [2.226, 2.293, 22.865], [7.395, 3.708, 19.373], [4.312, 8.583, 16.89], [0.577, 6.234, 18.652], [4.464, 2.728, 20.605], [0.53, 0.579, 21.149], [2.554, 0.542, 24.679], [5.937, 5.348, 18.732], [5.454, 4.112, 16.169], [4.345, 1.904, 14.752], [7.476, 2.295, 22.866], [3.698, 5.793, 24.254], [3.699, 9.292, 24.253], [6.363, 4.045, 23.154], [0.618, 4.034, 17.015], [10.226, 5.877, 20.566], [7.543, 8.4, 19.392], [2.226, 9.294, 22.865], [1.718, 1.088, 16.629], [5.866, 8.764, 18.177], [8.605, 2.569, 20.264], [0.619, 4.028, 20.942], [8.399, 3.399, 17.465], [6.113, 4.077, 21.06], [4.224, 0.872, 20.172], [8.815, 5.216, 19.246], [2.175, 7.491, 18.914], [1.112, 0.544, 23.154], [8.949, 2.294, 24.255], [10.244, 4.049, 24.623], [10.198, 2.301, 22.669], [7.74, 2.437, 15.236], [7.804, 7.543, 24.679], [1.113, 7.544, 23.151], [8.949, 9.293, 24.254], [2.553, 7.542, 24.677], [10.197, 9.303, 22.668], [10.197, 5.802, 22.668], [10.398, 9.231, 20.575], [9.032, 7.608, 20.574], [7.007, 10.113, 20.127], [9.652, 5.363, 17.38], [2.226, 5.792, 22.865], [0.617, 10.206, 17.642], [6.363, 7.544, 23.153], [9.412, 9.531, 18.825], [6.362, 0.543, 23.153], [8.447, 7.219, 17.298], [7.476, 5.793, 22.867], [10.244, 7.549, 24.624], [0.49, 1.658, 18.859], [3.698, 2.293, 24.255], [4.948, 2.299, 22.671], [4.993, 4.048, 24.626], [4.994, 0.545, 24.625], [4.947, 5.802, 22.669], [5.743, 2.536, 19.072], [1.187, 4.509, 15.219], [3.298, 2.892, 17.507], [3.514, 1.373, 16.308], [10.373, 2.258, 20.606], [3.221, 3.171, 12.737], [1.476, 2.612, 17.726], [1.446, 9.351, 19.323], [3.688, 4.384, 19.746], [0.352, 6.153, 15.641], [3.653, 6.612, 17.528], [9.454, 0.532, 13.852], [5.554, 5.111, 12.048], [4.342, 0.111, 17.309], [5.833, 4.417, 13.687], [9.163, 9.891, 15.262], [2.372, 8.769, 17.262], [0.476, 1.723, 13.588], [6.465, 7.614, 15.412], [2.984, 4.727, 15.36], [6.964, 4.133, 15.182], [9.73, 10.162, 10.411], [0.327, 7.698, 14.67], [7.039, 1.078, 17.476], [4.206, 3.751, 14.473], [7.756, 1.183, 13.827], [3.474, 1.234, 13.13], [9.415, 0.826, 16.572], [0.223, 9.142, 15.895], [3.639, 7.263, 20.146]]}, "structure_after_r2SCAN": {"cell_angstrom": [10.5, 10.5, 30.0], "elements": "O Si O Si O O O Si Si Si Si O O O O O O O Si O O O O O O O O Si Si O O O Si Si Si Si O O O O O Si O Si Si O O Si O O O Si Si Si O O Si O O O O O O O O O O Si Si O O Si O O O Hf Hf O O O O Hf Hf O O Hf O O O Hf Hf O Hf O O O O O O Hf Hf Hf O Hf Hf O O O O O O O O O Hf Hf Hf O O O O Hf Hf O O O Hf O O Hf O Hf Hf O Hf O O O O Hf O O O O O Ga O Ga Ga O Ga O O O O O Ga O O Ga O Ga O O Ga O Ga O Ga Ga Ga O O O", "tags": "000111001000100001110011001000101100001100001110000111111100111110111110122111221122221221111121112222111211111111122221222222111121212122122222111111111111111111111111111111", "positions_angstrom": [[5.39, 8.342, 5.952], [2.246, 3.444, 6.036], [2.34, 6.485, 8.02], [1.928, 8.587, 11.905], [9.181, 5.218, 10.866], [6.009, 8.731, 12.892], [1.194, 2.421, 5.318], [0.856, 8.887, 6.534], [7.905, 4.521, 10.167], [4.861, 2.137, 6.65], [2.404, 6.354, 6.391], [0.125, 1.775, 7.643], [7.2, 10.152, 14.81], [1.341, 10.381, 6.097], [5.27, 7.155, 8.268], [6.27, 3.005, 6.662], [5.158, 4.375, 8.511], [3.158, 3.61, 10.084], [0.493, 0.664, 10.81], [3.413, 8.531, 12.548], [3.773, 2.955, 5.743], [7.704, 4.504, 8.546], [4.609, 9.283, 15.048], [8.141, 5.509, 15.56], [3.962, 6.274, 6.022], [1.108, 8.76, 8.132], [2.196, 7.879, 10.444], [6.443, 4.4, 7.515], [5.823, 9.786, 6.566], [7.312, 9.922, 5.977], [7.204, 0.462, 10.322], [1.628, 7.661, 5.796], [7.967, 7.137, 15.751], [6.844, 1.889, 10.973], [0.986, 2.712, 8.623], [5.941, 8.342, 9.123], [6.418, 5.698, 6.523], [5.719, 9.681, 8.194], [0.036, 1.829, 11.798], [0.923, 7.907, 12.984], [4.353, 1.982, 8.202], [0.433, 1.247, 6.14], [5.031, 0.62, 6.092], [8.786, 10.09, 6.529], [8.183, 1.934, 16.781], [5.082, 8.577, 10.479], [4.52, 0.306, 12.031], [1.553, 7.498, 9.033], [9.752, 8.802, 6.266], [9.444, 0.815, 5.678], [1.853, 4.984, 5.701], [2.838, 4.293, 11.531], [0.179, 5.157, 10.289], [4.745, 9.208, 11.928], [1.523, 10.099, 11.484], [3.844, 5.53, 11.823], [6.076, 8.993, 14.478], [5.452, 2.586, 10.497], [0.121, 3.906, 9.271], [8.699, 10.322, 8.145], [7.536, 8.48, 9.567], [6.68, 5.39, 10.778], [8.873, 8.001, 14.694], [0.308, 6.554, 9.498], [1.359, 1.516, 9.692], [2.088, 3.343, 7.635], [1.33, 4.875, 11.42], [8.306, 9.957, 9.645], [4.496, 3.132, 9.313], [7.976, 2.965, 10.59], [6.708, 1.852, 12.574], [5.295, 6.881, 6.666], [6.458, 7.415, 20.85], [7.85, 0.576, 24.683], [7.522, 9.326, 22.87], [5.091, 6.033, 20.518], [5.699, 0.435, 18.84], [1.068, 7.481, 20.962], [10.29, 0.581, 24.632], [4.993, 9.332, 22.674], [1.939, 0.835, 13.922], [4.3, 4.741, 17.69], [1.159, 4.076, 23.158], [2.599, 4.075, 24.685], [5.04, 7.58, 24.632], [8.995, 5.826, 24.258], [0.196, 3.425, 14.26], [7.85, 4.076, 24.687], [2.272, 2.326, 22.871], [7.422, 3.735, 19.389], [4.324, 8.614, 16.892], [0.589, 6.275, 18.65], [4.493, 2.749, 20.618], [0.588, 0.618, 21.149], [2.6, 0.575, 24.685], [5.947, 5.371, 18.731], [5.445, 4.129, 16.18], [4.329, 1.931, 14.757], [7.522, 2.327, 22.871], [3.744, 5.825, 24.26], [3.745, 9.324, 24.258], [6.409, 4.077, 23.16], [0.606, 4.064, 17.01], [10.245, 5.925, 20.568], [7.566, 8.441, 19.398], [2.272, 9.326, 22.87], [1.721, 1.111, 16.626], [5.885, 8.783, 18.18], [8.635, 2.601, 20.277], [0.637, 4.066, 20.939], [8.382, 3.428, 17.466], [6.152, 4.113, 21.068], [4.244, 0.899, 20.186], [8.826, 5.255, 19.257], [2.196, 7.519, 18.923], [1.158, 0.576, 23.159], [8.996, 2.326, 24.26], [10.29, 4.081, 24.629], [10.244, 2.333, 22.674], [7.715, 2.475, 15.232], [7.85, 7.576, 24.684], [1.159, 7.576, 23.157], [8.995, 9.326, 24.259], [2.599, 7.574, 24.683], [10.243, 9.335, 22.673], [10.243, 5.835, 22.673], [10.438, 9.277, 20.574], [9.062, 7.651, 20.577], [7.03, 10.151, 20.128], [9.656, 5.404, 17.387], [2.272, 5.825, 22.87], [0.636, 10.226, 17.633], [6.409, 7.576, 23.159], [9.439, 9.569, 18.834], [6.408, 0.575, 23.158], [8.446, 7.266, 17.296], [7.522, 5.825, 22.872], [10.29, 7.581, 24.629], [0.488, 1.683, 18.856], [3.744, 2.325, 24.26], [4.994, 2.332, 22.676], [5.04, 4.08, 24.631], [5.04, 0.578, 24.631], [4.993, 5.835, 22.675], [5.781, 2.546, 19.101], [1.166, 4.551, 15.216], [3.297, 2.917, 17.526], [3.515, 1.404, 16.324], [10.407, 2.29, 20.609], [3.235, 3.217, 12.732], [1.464, 2.635, 17.712], [1.474, 9.387, 19.318], [3.714, 4.41, 19.767], [0.331, 6.195, 15.641], [3.667, 6.638, 17.53], [9.429, 0.586, 13.834], [5.548, 5.133, 12.05], [4.332, 0.128, 17.328], [5.817, 4.467, 13.698], [9.164, 9.948, 15.248], [2.373, 8.779, 17.252], [0.441, 1.782, 13.564], [6.454, 7.654, 15.405], [2.962, 4.759, 15.358], [6.952, 4.177, 15.188], [9.713, 10.176, 10.421], [0.313, 7.738, 14.671], [7.02, 1.108, 17.457], [4.199, 3.782, 14.496], [7.724, 1.219, 13.827], [3.458, 1.28, 13.131], [9.403, 0.868, 16.562], [0.226, 9.194, 15.874], [3.671, 7.288, 20.146]]}, "run_times": ["melt and quench of 2 cells with the learned potential PET-MAD, 64 runs (174 atoms): 2,351 to 6,699 s each on 4 vCPUs (AMD EPYC, Intel Xeon).", "r²SCAN relaxation, 128 runs (174 atoms): 99 to 1,350 s each on 16 vCPUs (AMD EPYC, Intel Xeon).", "HSE06 single point, 4 runs (174 atoms): 418 to 975 s each on 16 vCPUs (AMD EPYC, Intel Xeon)."]}